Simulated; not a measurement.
{"material": "amorphous TeO₂", "defect": "As in place of Te", "method": "These results are calculated by density functional theory, in the hybrid HSE06 unless a key names another functional. The film is modelled by 6 periodic cells, with no surface, which were chosen from 8 for a low energy and a wide gap. First the learned potential PET-MAD-S 1.6 quenched them from the melt at about 50 K/ps, with springs to keep hot anions from pairing. r²SCAN then aged each by keeping whichever of over 100 local disturbances lowered it, and r²SCAN+rVV10 relaxed it to zero stress. Plain r²SCAN then relaxed its atoms once more. Each site is a random Te atom of a cell. The film only relaxes about the defect, and isn't melted or annealed with it, so an impurity that was there during growth may be bonded otherwise. Our plane-wave PAW DFT code relaxed each charge at fixed volume and spin, first in r²SCAN (500 eV) from distorted starts and from the neighbouring charges' structures, and then in HSE06 (450 eV) from the best of those, at Γ. Spin–orbit coupling and zero-point motion are left out. Charged cells have Kumagai and Oba's correction, and vertical levels that of Gake et al., both in our own code, with the film's dielectric constants from perturbation theory in r²SCAN, at Γ in one to three of its cells.", "known_error": "In our tests, mostly on vacancies, H and main-group guests in oxides and nitrides, a site's thermodynamic level in HSE06 moved by 0.05 eV in VASP at the same structures (root mean square), by 0.2 in a cell four times as large, and by 0.2 with 60% more starts, which moved a mean of six sites by 0.1. Most hardly moved, and a few by 1 eV or more. Those starts moved HSE06's vertical levels by 0.4 eV, and formation energies in both HSE06 and r²SCAN by 0.2, apart from two sites in Si₃N₄. Where we compared them, HSE06's gaps of such cells lay from about 1.5 eV under measured ones (SiO₂ and AlN) to about 1 over (Nb₂O₅), so whether a level near an edge is in a real film's gap isn't settled.", "check_against_measurements": "In HSE06, eleven vertical levels in amorphous oxides were 0.9 eV from measured absorption, photoemission and detrapping energies (root mean square), which misses our bar of 0.6, though an absorption also has the attraction that these leave out. The error in a change was 1.2 eV, against 2.1 for predicting none. HSE06's thermodynamic levels in two silicate glasses failed against redox potentials in melts: under 80% of pairs were in order, and changes were worse than predicting none. A melt compensates each charge and these cells don't, and the errors follow the defect's charge, by about 1 eV for each unit.", "definitions": "A level is the Fermi level at which two relaxed charges are equal in energy, whatever barrier lies between them. A vertical level keeps the atoms of its first charge, and has no attraction between electron and hole. Each method's edges are its own highest filled and lowest empty levels of the same cell with nothing added. They can be tail states, and they and the film's own traps can lie on the miscoordinated atoms that a fast quench leaves. U is the level at which a charge gains an electron less that at which it loses one. It is given only at sites where every carrier is on or beside the defect, and the spin on the As changes in both steps with no bond between anions made or broken, so its mean needn't be the difference of the mean levels. A carrier counts as spread if under about half of it lies in a sphere of 15 atoms' volume. So small a cell can't hold a shallow, hydrogen-like state. A state with no unpaired electron is spin-restricted. Each method has its own state of each charge, which is the lowest that it found, except that one with a spread carrier has to be 0.7 eV lower to count, and one with a carrier trapped elsewhere 0.5 eV. Charges that weren't tried can be lower, as the film itself can trap further carriers. A bond is any contact within 0.45 Å of the covalent radii's sum that no third atom bridges at over 80°. Formation energies have the Fermi level at the method's own valence edge, and exchange atoms with black As and trigonal Te. They leave out what the glass itself gained, where undoing the defect shows a gain. If the As held all the change, its formal valence would be the charge plus 4. An atom's spin or share is that in its Voronoi cell.", "charges_tried": ["+1", "0", "−1"], "site": "4 of 6", "place_angstrom": [11.49, 6.75, 2.25], "bonds_of_the_Te_that_was_there_in_r2scan": "O at 1.88, O at 1.90, O at 1.90 Å", "the_host_cells_atoms_by_number_of_bonds_in_r2scan": {"O": {"1": 3, "2": 59, "3": 6}, "Te": {"3": 8, "4": 15, "5": 11}}, "structure_before_relaxing_made_from_the_r2scan_host": {"lattice_angstrom": [[12.537, -0.058, 0.458], [-0.056, 11.544, 0.26], [0.458, 0.265, 11.559]], "positions_angstrom": {"O1": [10.78, 6.25, 7.0], "O2": [3.38, 7.62, 10.24], "O3": [12.35, 3.47, 6.59], "O4": [8.45, 5.75, 5.36], "O5": [10.99, 3.39, 11.59], "O6": [0.16, 9.71, 6.45], "O7": [2.92, 10.2, 11.82], "O8": [7.01, 1.0, 10.24], "O9": [11.35, 1.76, 4.79], "O10": [3.28, 4.28, 3.96], "O11": [6.28, 2.68, 6.14], "O12": [9.64, 2.76, 2.69], "O13": [7.9, 2.53, 0.79], "O14": [8.27, 0.73, 6.98], "O15": [9.73, 3.59, 6.33], "O16": [2.31, -0.44, 7.22], "O17": [4.28, 2.74, 9.45], "O18": [11.48, 2.67, 8.94], "O19": [4.43, 6.4, 12.42], "O20": [1.34, 10.95, 2.54], "O21": [1.52, 6.46, 3.62], "O22": [1.85, 5.16, 6.07], "O23": [5.46, 1.57, 0.75], "O24": [4.84, 11.61, 3.21], "O25": [7.72, 4.66, 2.72], "O26": [6.37, 2.29, 3.36], "O27": [4.58, 11.33, 9.63], "O28": [5.67, 8.5, 7.51], "O29": [2.14, 4.3, 10.76], "O30": [10.29, 7.3, 3.62], "O31": [10.35, 7.36, 0.86], "O32": [10.05, 8.6, 7.93], "O33": [11.82, 0.86, 2.49], "O34": [3.6, 8.21, 2.86], "O35": [6.98, 10.05, 10.44], "O36": [2.9, 8.18, 7.57], "O37": [4.67, 8.63, 0.32], "O38": [9.63, 0.25, 1.19], "O39": [6.56, 9.25, 3.88], "O40": [3.01, 2.3, 0.75], "O41": [5.58, 5.67, 7.06], "O42": [5.93, 11.35, 5.8], "O43": [8.91, 8.07, 10.22], "O44": [6.93, 10.94, 1.59], "O45": [7.34, 8.33, 0.96], "O46": [5.19, 3.94, 1.49], "O47": [10.16, 10.73, 6.66], "O48": [1.02, 9.2, 9.26], "O49": [8.82, 2.9, 9.76], "O50": [11.47, 10.47, 4.43], "O51": [7.74, 7.01, 8.02], "O52": [1.34, 2.24, 2.89], "O53": [12.22, 9.39, 1.2], "O54": [3.96, 9.32, 5.34], "O55": [3.1, 5.12, 8.42], "O56": [9.08, 9.53, 2.62], "O57": [1.91, 1.06, 9.57], "O58": [4.04, 6.66, 5.15], "O59": [2.25, 2.69, 7.28], "O60": [9.95, 11.22, 9.35], "O61": [6.67, 5.86, 0.29], "O62": [8.89, 8.91, 5.25], "O63": [5.78, 4.79, 4.5], "O64": [1.53, 4.6, 1.81], "O65": [11.48, 7.15, 9.66], "O66": [12.71, 0.88, 6.87], "O67": [0.73, 7.44, 10.99], "O68": [10.93, 4.95, 2.21], "Te69": [3.86, 4.52, 10.01], "Te70": [11.04, 2.03, 6.73], "Te71": [0.45, 0.61, 3.63], "Te72": [7.11, 2.78, 10.92], "Te73": [6.55, 11.16, 3.78], "Te74": [8.9, 10.4, 8.1], "Te75": [4.1, 9.6, 7.18], "Te76": [10.44, 2.04, 10.33], "Te77": [5.58, 5.74, 1.83], "Te78": [5.58, 11.17, 11.2], "Te79": [6.41, 1.03, 6.96], "Te80": [9.97, 0.86, 2.95], "Te81": [1.1, 4.16, 7.5], "Te82": [0.91, 10.87, 0.69], "Te83": [8.3, 8.12, 3.68], "Te84": [2.99, 7.88, 0.73], "Te85": [4.61, 2.18, 2.3], "Te86": [9.21, 4.03, 1.27], "Te87": [3.28, 1.3, 8.41], "Te88": [4.22, 4.83, 5.76], "Te89": [11.85, 8.58, 10.97], "Te90": [7.32, 3.64, 4.33], "Te91": [8.41, 10.08, 0.89], "Te92": [2.71, 7.94, 4.46], "Te93": [1.26, 2.94, 0.89], "Te94": [0.41, 11.0, 7.84], "Te95": [10.24, 5.22, 5.53], "Te96": [9.75, 6.88, 8.78], "Te97": [1.85, 7.46, 9.15], "Te98": [1.41, 4.57, 3.79], "Te99": [6.65, 7.13, 6.54], "Te100": [11.05, 9.24, 5.81], "Te101": [7.05, 8.03, 10.84], "As102": [11.49, 6.75, 2.25]}}, "gap_in_hse06_ev": 3.91, "gap_in_r2scan_ev": 3.1, "levels": [{"charges": "+1/0", "above_valence_edge_in_hse06_ev": 1.76, "below_conduction_edge_in_hse06_ev": 2.15, "above_valence_edge_in_r2scan_ev": 1.08, "notes_on_hse06": ["Here a carrier lies mainly on the film's atoms beyond the defect's first neighbours at charge +1, in a trap that the film has anyway or that the defect made."]}, {"charges": "0/−1", "above_valence_edge_in_hse06_ev": 0.52, "below_conduction_edge_in_hse06_ev": 3.38, "above_valence_edge_in_r2scan_ev": 0.14}, {"charges": "+1/−1", "above_valence_edge_in_hse06_ev": 1.14, "below_conduction_edge_in_hse06_ev": 2.77, "above_valence_edge_in_r2scan_ev": 0.61, "notes_on_hse06": ["Here a carrier lies mainly on the film's atoms beyond the defect's first neighbours at charge +1, in a trap that the film has anyway or that the defect made."]}], "vertical_levels": [{"from_charge": "0", "to_charge": "−1", "above_valence_edge_in_hse06_ev": 1.9, "below_conduction_edge_in_hse06_ev": 2.0}], "states_in_hse06": [{"charge": "+1", "unpaired_electrons": 0, "carriers": "some trapped elsewhere in the film", "lowest_of_the_charges_tried_at_fermi_levels": "below 1.14 eV", "formation_energy_in_r2scan_ev": -0.63, "correction_included_in_hse06_ev": -0.09, "bonds_of_the_added_As": "O at 1.76, O at 1.76, O at 1.82 Å", "trapped_pairs": [{"what": "two holes, on a Te that five or six short bonds show to be hexavalent", "mainly_on": [{"atom": "Te89", "from_the_added_atom_angstrom": 3.1, "bonds": "O at 1.81, O at 1.81, O at 1.85, O at 1.93, O at 2.01 Å"}]}], "unpaired_electrons_tried_in_either_method": [0], "starts": {"HSE06": 1, "r²SCAN": 12}, "largest_force_ev_per_angstrom": 0.03, "relaxed_positions_of_atoms_that_moved_over_0.15_angstrom": {"O1": [10.55, 6.14, 7.15], "O2": [3.33, 6.77, 10.31], "O3": [12.47, 3.33, 6.51], "O4": [8.41, 5.43, 5.35], "O6": [0.03, 9.57, 6.44], "O7": [3.1, 10.43, 11.98], "O9": [11.36, 1.61, 4.83], "O10": [3.42, 4.1, 4.1], "O15": [9.84, 3.45, 6.3], "O16": [2.42, -0.87, 7.04], "O19": [4.41, 6.57, 12.91], "O21": [1.9, 6.4, 3.49], "O23": [5.27, 1.76, 0.61], "O24": [4.89, 11.75, 3.12], "O27": [4.58, 11.5, 9.68], "O28": [5.91, 8.51, 7.62], "O29": [2.16, 4.08, 10.87], "O30": [10.02, 7.19, 3.54], "O31": [10.52, 7.2, 0.88], "O32": [9.77, 8.62, 7.79], "O34": [3.46, 8.5, 3.02], "O36": [3.2, 8.04, 7.78], "O37": [4.66, 8.68, 0.47], "O39": [6.51, 9.39, 3.81], "O40": [2.15, 1.46, 0.59], "O42": [5.96, 11.48, 5.68], "O43": [8.64, 8.22, 10.17], "O48": [1.41, 8.83, 9.75], "O51": [7.89, 6.6, 8.23], "O53": [12.3, 9.21, 1.0], "O54": [4.03, 9.19, 5.47], "O57": [1.88, 0.81, 9.36], "O60": [10.01, 11.4, 9.23], "O61": [6.53, 5.97, 0.31], "O63": [5.89, 4.83, 4.62], "O64": [1.96, 4.33, 1.82], "O65": [11.27, 8.5, 9.88], "O66": [12.82, 0.72, 7.0], "O67": [0.63, 6.62, 10.7], "O68": [10.76, 4.89, 2.3], "Te69": [3.79, 4.59, 10.12], "Te74": [8.88, 10.6, 8.07], "Te77": [5.69, 5.77, 1.97], "Te78": [5.6, 11.37, 11.25], "Te82": [1.14, 11.18, 0.61], "Te84": [3.07, 8.01, 1.14], "Te89": [12.36, 8.22, 11.31], "Te92": [2.75, 7.83, 4.64], "Te93": [0.99, 2.92, 0.98], "Te94": [0.55, 10.79, 7.82], "Te96": [9.68, 7.15, 8.94], "Te97": [1.98, 7.1, 9.07], "Te98": [1.62, 4.54, 3.75], "Te99": [6.8, 7.08, 6.77], "Te101": [6.83, 8.13, 10.9], "As102": [11.24, 6.59, 2.44]}}, {"charge": "0", "unpaired_electrons": 1, "carriers": "on or beside the defect", "formation_energy_in_r2scan_ev": 0.45, "bonds_of_the_added_As": "O at 1.69, O at 1.71, O at 1.72 Å", "atoms_with_most_spin": [{"atom": "As102", "spin": 0.41}, {"atom": "O68", "spin": 0.17, "from_the_added_atom_angstrom": 1.7, "bonds": "As at 1.69, Te at 2.28 Å"}, {"atom": "O31", "spin": 0.13, "from_the_added_atom_angstrom": 1.7, "bonds": "As at 1.72, Te at 2.02 Å"}, {"atom": "O30", "spin": 0.12, "from_the_added_atom_angstrom": 1.7, "bonds": "As at 1.71, Te at 2.20 Å"}], "other_minima": [{"uncorrected_energy_over_this_in_hse06_ev": -0.22, "unpaired_electrons": 1, "carriers": "some trapped elsewhere in the film"}], "unpaired_electrons_tried_in_either_method": [1], "starts": {"HSE06": 2, "r²SCAN": 18}, "largest_force_ev_per_angstrom": 0.035, "relaxed_positions_of_atoms_that_moved_over_0.15_angstrom": {"O19": [4.58, 6.48, 12.32], "As102": [11.18, 6.67, 2.32]}}, {"charge": "−1", "unpaired_electrons": 0, "carriers": "on or beside the defect", "lowest_of_the_charges_tried_at_fermi_levels": "above 1.14 eV", "formation_energy_in_r2scan_ev": 0.59, "correction_included_in_hse06_ev": 0.14, "bonds_of_the_added_As": "O at 1.78, O at 1.78, O at 1.79 Å", "unpaired_electrons_tried_in_either_method": [0, 2], "starts": {"HSE06": 1, "r²SCAN": 14}, "largest_force_ev_per_angstrom": 0.019, "relaxed_positions_of_atoms_that_moved_over_0.15_angstrom": {"O31": [10.42, 7.25, 0.93], "O40": [2.97, 2.14, 0.81], "O68": [10.73, 4.94, 2.28], "Te89": [11.84, 8.51, 11.13], "As102": [11.32, 6.62, 2.34]}}]}